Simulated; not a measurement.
{"formula": "Y2Si2O7", "space_group": "P2_1/m", "property": "point defect", "of": {"defect": "As on Si's site", "site": ["Si", "2e", 0.7131, 0.25, 0.1326]}, "method": {"name": "HSE06 supercell at one k-point, with the atoms held where r²SCAN left them after a search in PBEsol, and corrected for its size", "program": "VASP 6.6.1, with our DFT code for the band gap and the permittivities, and pydefect 0.10.1 for the correction", "known_error": "Twenty donors' levels were 0.13 eV from measured ones on average, but the eight deeper than 0.1 eV were 0.3 off and the worst 1.2."}, "notes": ["Only the nearest neighbours are listed, so longer bonds may be left out.", "The remaining notes are on the crystal's structure and ground state.", "A real form can lie above another if it is made at high pressure or temperature. DFT can also misrank two forms, as r²SCAN puts rutile above anatase, and hcp Co above bcc.", "The gap in r²SCAN is typically 20 to 30% too narrow, by our tests."], "caution": "Some of these results are doubtful; see the notes after them.", "structure": {"cell": {"a": 5.039, "b": 8.074, "c": 7.342, "beta": 108.82}, "sites": [["Y", "4f", 0.2296, 0.0079, 0.2521], ["Si", "2e", 0.1532, 0.25, 0.5732], ["Si", "2e", 0.7131, 0.25, 0.1326], ["O", "2e", 0.4279, 0.25, 0.1856], ["O", "2e", 0.9288, 0.25, 0.6872], ["O", "2e", 0.9897, 0.25, 0.3354], ["O", "4f", 0.2173, 0.5847, 0.9663], ["O", "4f", 0.3305, 0.0805, 0.5934]], "relaxed_in": "r²SCAN", "starting_structure": "a calculated one from the Materials Project"}, "values": {"host_band_gap_eV": 7.07, "stable_charges": [1, -1], "transition_levels": [{"charges": "+1/-1", "above_valence_band_eV": 3.53, "below_conduction_band_eV": 3.54}]}, "ground_state": {"method": "r²SCAN", "program": "our DFT code", "energy_above_hull_meV_per_atom": 6, "magnetic_order": "none"}, "notes_on_the_results": {"notes": ["Charges from +1 to −1 were calculated, in a supercell of 66 atoms whose images lie 9.5 Å apart. There, at one mean-value k-point, away from Γ, VASP relaxed 13 defect structures with PBEsol, and then, with r²SCAN, the best at each charge that the defect held. A relaxation stops, often at its first step in the second functional, once it is predicted to gain under 4 meV more in the first or 8 meV in the second, and that gain is counted. One that runs out of steps may have up to 50 meV left. The size correction (after Kumagai and Oba) uses a static permittivity of 8.8 to 10.1 by axis. Of two sites it is on the one that is lowest at a charge of +1, by 0.09 eV in PBEsol. Its other charges were started only there, and on another site its levels may differ.", "VASP then ran HSE06 on four of the defect's structures and on the perfect cell, with the atoms held. Those are the states that were stable in r²SCAN or might become so, and the hybrid hasn't tested any other charge. The valence-band top is the perfect cell's highest level, moved by r²SCAN's step from its k-point to the true top, and the gap of 7.1 eV is HSE06's by our DFT code.", "As the Fermi level rises through the gap, the defect's charge goes from +1 to −1. (+1/−1) lies 3.53 eV above the valence-band top and 3.54 eV below the conduction-band bottom. It takes more than one electron at once (negative U), and there the charge 0 lies 0.77 eV higher.", "Counting from the valence-band top, the study from r²SCAN's energies, in the same gap, has (+1/−1) at 3.45 eV.", "At a charge of +1, it has 4 O at 1.67 to 1.74 Å, where Si had 4 O at 1.61 to 1.68 Å. At a charge of −1, it has 3 O at 1.78 Å, where Si had 4 O at 1.61 to 1.68 Å (of which 1 O is now 2.94 Å away), and lies 1.1 Å off the site.", "HSE06 often makes so wide a gap too narrow, by a few tenths of an eV or, in the widest, by over 2 eV, so levels may lie further from one edge or both than is given, and one just inside the true gap may be missed.", "The remaining notes are on the crystal's structure and ground state.", "The crystal lies 6 meV per atom above another structure of this formula, a measured one (COD 2013549) in space group C2/m."]}, "run_times": {"this_property": ["Our DFT code, r²SCAN single point (22 atoms, 36 k-points): 6 s on 4 vCPUs (AMD EPYC 9R45).", "Our DFT code, HSE06 single point with band energies (22 atoms, 24 k-points, bands at 1 k-point): 43 s on 16 vCPUs (AMD EPYC).", "Our DFT code, r²SCAN single point with band energies (22 atoms, 72 k-points, bands at 4 k-points): 31 s on 4 vCPUs (Intel Xeon Platinum 8259CL).", "Our DFT code, r²SCAN DFPT Γ-point phonons, permittivity and Born charges with their ground state (22 atoms, 36 k-points, further k-points of its own for the field's response): 3.3 min on 4 vCPUs (Intel Xeon Platinum 8259CL).", "pydefect, finite-size charge corrections, 20 runs: 2 to 4 s each on 4 vCPUs, summing to 53 s.", "Its runs, timed or not, include those on the perfect crystal, and the semilocal search for the defect's structures."]}}